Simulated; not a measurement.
{"formula": "ZnSnP2", "space_group": "I-42d", "property": "band gap", "method": {"name": "HSE06, without phonons or spin–orbit coupling, but for the values that name the coupling", "program": "dft", "known_error": "In our tests on 150 semiconductors to which it gave 1 to 4 eV, HSE06 missed the measured gap by 0.3 eV on average, and was up to about 1 eV too narrow in ionic ones."}, "notes": ["The change that spin–orbit coupling makes to the gap is from HSE06 made self-consistent with it."], "values": {"band_gap_eV": 1.68, "gap_type": "direct", "valence_top_at": "Γ", "conduction_bottom_at": "Γ", "least_direct_gap_eV": 1.68, "band_gap_with_spin_orbit_eV": 1.65, "least_direct_gap_with_spin_orbit_eV": 1.65}, "measured": ["The measured band gap is about 1.67 eV, at room temperature, by photoluminescence, on a bulk crystal, taken here to be of the form with space group I-42d (Nakatsuka et al., 2017).", "A measured gap includes the effects of vibrations and of spin–orbit coupling, which usually narrow it, and an optical one is lower again by the exciton's binding. Where the gap is indirect, a value that isn't said to be direct or indirect may be the lowest direct gap.", "Measured: band gap 1.45 eV (298 K).", "Measured: band gap 1.66 eV.", "Measured: band gap 1.62 eV.", "Measured: band gap 1.45 eV (chalcopyrite)."], "structure": {"cell": {"a": 5.651, "c": 11.324}, "sites": [["Zn", "4a", 0, 0, 0], ["Sn", "4b", 0, 0, 0.5], ["P", "8d", 0.2283, 0.25, 0.125]], "relaxed_in": "r²SCAN", "starting_structure": "a calculated one from the Materials Project"}, "ground_state": {"method": "r²SCAN", "program": "dft", "energy_above_hull_meV_per_atom": 0, "band_gap_eV": 1.25, "band_gap_with_spin_orbit_eV": 1.23, "magnetic_order": "none"}, "run_times": {"this_property": ["HSE06 single point with band energies (8 atoms, 75 k-points, bands at 2 k-points): 34 s on 16 vCPUs (AMD EPYC).", "HSE06 single point (8 atoms, 3×3×3 k-mesh): 14 s on 16 vCPUs (AMD EPYC).", "HSE06+SOC single point (8 atoms, 3×3×3 k-mesh): 32 s on 16 vCPUs (AMD EPYC).", "Together these used 21 vCPU-minutes."]}}